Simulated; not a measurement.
{"formula": "Sr2MnSnCl8", "space_group": "P2/m", "property": "refractive index and optical absorption", "method": {"name": "r²SCAN+U+rVV10 by independent particles, moved to HSE06's gap, without excitons, local fields, phonons or spin–orbit coupling", "program": "dft", "known_error": "We have no test on magnets, and in our tests on 54 other crystals with direct gaps over 1.2 eV, it missed the refractive index measured below the gap by 3% on average."}, "notes": ["In a magnet one shift for all transitions is crude, and those within an ion's own shell, which colour many such crystals, are missing.", "The onsets share the error of HSE06's gap. We have no test on such salts of divalent manganese, and in our tests on ten ionic halides without moments, to which it gave 4 to 6 eV, HSE06 was 1.1 to 2.6 eV narrower than the measured band gap.", "The remaining notes are on the crystal's structure and ground state.", "In our tests on five chlorides and bromides, the gap in r²SCAN with a U was up to 1.5 eV too narrow.", "r²SCAN+U+rVV10 can choose the wrong magnetic order, or give one to a crystal that really has none."], "caution": "The crystal's structure or ground state is in some doubt; see the notes after the results.", "structure": {"cell": {"a": 6.28, "b": 8.485, "c": 6.475, "beta": 90.43}, "sites": [["Sr", "2i", 0, 0.2407, 0], ["Mn", "1g", 0.5, 0, 0.5], ["Sn", "1h", 0.5, 0.5, 0.5], ["Cl", "2m", 0.2661, 0, 0.1753], ["Cl", "2n", 0.25, 0.5, 0.1429], ["Cl", "4o", 0.2721, 0.2266, 0.6419]], "relaxed_in": "r²SCAN+U+rVV10 (U = 1.7 eV on Mn)", "starting_structure": "a calculated one from the Alexandria database"}, "values": {"refractive_index_at_long_wavelengths": 1.82, "electronic_permittivity": 3.31, "refractive_index_at_589_nm": 1.86, "refractive_index_at_589_nm_by_polarisation": {"at 40° from a": 1.82, "at 41° from c": 1.86, "along b": 1.91}, "birefringence_at_long_wavelengths": 0.077, "birefringence_at_589_nm": 0.085, "abbe_number": 24, "onset_of_direct_absorption_at_1_per_μm_eV": 4.31, "onset_above_band_gap_eV": 0.23, "onset_of_direct_absorption_at_10_per_μm_eV": 4.51, "direct_absorption_at_589_nm_per_μm": 0, "efficiency_of_an_ideal_solar_cell_0.5_μm_thick_by_direct_absorption_percent": 0.0}, "ground_state": {"method": "r²SCAN+U+rVV10", "program": "dft", "energy_above_hull_meV_per_atom": 78, "magnetic_order": "antiferromagnetic", "kind_of_order_is_decided_in_this_method": false}, "notes_on_the_results": {"notes": ["Every transition is moved up by 0.64 eV, which makes the least direct gap 4.15 eV, as in HSE06. The band gap in HSE06 is 4.08 eV, and without phonons nothing is absorbed between the two.", "The transition across r²SCAN+U+rVV10's least direct gap is forbidden or nearly so: its Kane energy 2|p|²/m is under 0.01 eV. The first transition at that point whose mean Kane energy is 1 eV or more lies 0.69 eV higher.", "Some polarisation reaches 1 per μm at 4.29 eV, and at 4.82 eV all of them do, a spread of 0.53 eV. The first polarisation lies at 16° from a and the last at 36° from c, 70° apart.", "Up to 11 eV, the mean ε₂, smoothed by 0.1 eV, has peaks of 3.0 at 5.1 eV, 3.9 at 7.5 eV and 3.4 at 8.6 eV.", "The remaining notes are on the crystal's structure and ground state.", "The magnetic order is undecided, since the lowest states are too close to rank with confidence."]}, "run_times": {"this_property": ["HSE06 single point with band energies (24 atoms, 12 k-points, bands at 3 k-points, spin-polarised): 48 s on 32 vCPUs (Intel Xeon).", "r²SCAN+U+rVV10 single point with independent-particle optics (24 atoms, 54 k-points, 257 bands, k·p interpolation between the k-points, spin-polarised): 2.6 min on 16 vCPUs (Intel Xeon).", "r²SCAN+U+rVV10 single point with independent-particle optics (24 atoms, 54 k-points, 1 k-point for the optics, 89 empty bands, spin-polarised): 72 s on 16 vCPUs (Intel Xeon).", "Together these used 87 vCPU-minutes."]}}